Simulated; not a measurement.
{"formula": "MgNi15Sn4", "space_group": "P4/mmm", "property": "relaxed structure and formation energy", "method": {"name": "r²SCAN", "program": "dft", "known_error": "On magnetic metals in our tests, it missed measured formation enthalpies by 0.08 eV per atom and volumes by 2% on average. Its competing phases and elements may have used any of our builds. Put on one zero, their energies agreed within 0.13 meV per atom in nine of ten, but about one magnetic run in fifty ended in another state."}, "notes": ["A learned potential took the relaxation's first steps, and DFT finished it. No distortion of lower symmetry was looked for, except any that an order of spins or orbitals brings, so the crystal may be unstable against one.", "The values with spin–orbit coupling rest on a further run, with no atom moved and the spins started along c. All the others leave it out.", "The hull is built from a list of measured and predicted phases of these elements, in the same method. Most of those were relaxed by a learned potential and then loosely by DFT, which in a few left the potential's cell as it was.", "In our tests the cohesive energies of 22 transition metals missed by 0.4 eV per atom on average, and a compound carries its elements' errors in proportion.", "The states at the Fermi level are averaged over about 0.1 eV.", "A label such as Ni1 counts that element's sites, in the structure's order.", "The formation energy is relative to hcp Mg, ferromagnetic fcc Ni and grey Sn.", "Our list of phases has no other structure of this formula, so none was compared.", "r²SCAN puts grey tin, the reference for Sn, about 0.1 eV per atom too far below white tin, the metal (against the real difference in Mehl et al., arXiv:2010.07168). So a metal's formation energy can be about 0.1 eV too high for each Sn atom, as our fit to measured intermetallics also finds, with a wide scatter. That changes its energy above the hull only where elemental Sn is a competing phase.", "r²SCAN can give a metal moments that are too large, or that the real one lacks, and can choose the wrong order."], "caution": "Some of these results are doubtful; see the notes after them.", "values": {"formation_energy_eV_per_atom": -0.106, "energy_above_hull_meV_per_atom": 26, "cohesive_energy_eV_per_atom": 4.33, "band_gap_eV": 0.0, "states_at_fermi_level_per_eV_per_atom": 0.59, "unenhanced_sommerfeld_coefficient_mJ_per_K2_per_mol_of_atoms": 1.4, "density_g_per_cm3": 9.24, "volume_Å3_per_atom": 12.4, "magnetic_order": "ferromagnetic", "kind_of_order_is_decided_in_this_method": false, "net_moment_μB_per_formula_unit": 2.31, "formation_energy_with_spin_orbit_eV_per_atom": -0.106, "band_gap_with_spin_orbit_eV": 0.0, "states_at_fermi_level_with_spin_orbit_per_eV_per_atom": 0.59, "dimensions_of_bonding": 3, "is_polar": false, "nearest_neighbours_Å": {"Mg–Ni": 2.55, "Ni–Ni": 2.55, "Ni–Sn": 2.59}, "neighbours": {"Mg": "12 Ni (8 at 2.55 and 4 at 2.60 Å) [cuboctahedron]", "Ni1": "8 Ni at 2.55 Å and 4 Mg at 2.60 Å [cuboctahedron]", "Ni2, Ni3, Ni4 and Ni6": "8 Ni at 2.59 to 2.62 Å and 4 Sn at 2.60 to 2.62 Å [cuboctahedron]", "Ni5": "2 Mg at 2.55 Å, 8 Ni (2 at 2.55, 4 at 2.60 and 2 at 2.62 Å) and 2 Sn at 2.59 Å [cuboctahedron]", "Sn1 and Sn2": "12 Ni at 2.59 to 2.62 Å [cuboctahedron]"}, "shortest_distances_of_other_pairs_Å": {"Mg–Sn": 3.59, "Mg–Mg": 3.68, "Sn–Sn": 3.68}, "lowest_mixture_of_other_formulas": [{"formula": "Ni3Sn2", "space_group": "Pnma", "share_of_atoms": 0.5, "formation_energy_eV_per_atom": -0.215, "structure_is_from": "the Materials Project"}, {"formula": "Ni", "share_of_atoms": 0.35}, {"formula": "MgNi2", "space_group": "P6_3/mmc", "share_of_atoms": 0.15, "formation_energy_eV_per_atom": -0.167, "structure_is_from": "the Materials Project"}], "energy_above_that_mixture_meV_per_atom": 26}, "structure": {"cell": {"a": 3.681, "c": 18.296}, "sites": [["Mg", "1a", 0, 0, 0], ["Ni", "1c", 0.5, 0.5, 0], ["Ni", "2e", 0, 0.5, 0.5], ["Ni", "2h", 0.5, 0.5, 0.1985], ["Ni", "2h", 0.5, 0.5, 0.3991], ["Ni", "4i", 0, 0.5, 0.0963], ["Ni", "4i", 0, 0.5, 0.2978], ["Sn", "2g", 0, 0, 0.1962], ["Sn", "2g", 0, 0, 0.3989]], "relaxed_in": "r²SCAN", "before_relaxation": {"source": "a calculated one from the Alexandria database", "space_group": "P4/mmm", "cell": {"a": 3.728, "c": 18.479}, "sites": [["Mg", "1a", 0, 0, 0], ["Ni", "1c", 0.5, 0.5, 0], ["Ni", "2e", 0, 0.5, 0.5], ["Ni", "2h", 0.5, 0.5, 0.1984], ["Ni", "2h", 0.5, 0.5, 0.3992], ["Ni", "4i", 0, 0.5, 0.0964], ["Ni", "4i", 0, 0.5, 0.2978], ["Sn", "2g", 0, 0, 0.196], ["Sn", "2g", 0, 0, 0.3988]]}}, "notes_on_the_results": {"notes": ["The relaxed crystal is itself among the listed phases, one from Alexandria.", "The magnetic order is undecided, since the lowest states are too close to rank with confidence."]}, "run_times": {"relaxation_and_ground_state": ["The learned potential PET-OMat, first guess at the structure, which DFT may not use (20 atoms): 8 s on 4 vCPUs (AMD EPYC).", "r²SCAN single point, 6 runs (20 atoms): from 19 s (36 k-points, spin-polarised) to 1.8 min (128 k-points, spin-polarised, light settings) on 4 vCPUs, summing to 6.0 min.", "r²SCAN single point, 9 runs (spin-polarised): from 18 s (20 atoms, 196 k-points, light settings) to 3.5 min (40 atoms, 450 k-points) on 16 vCPUs, summing to 9.3 min.", "r²SCAN relaxation (20 atoms, 144 k-points, spin-polarised, 5 steps): 54 s on 16 vCPUs (Intel Xeon).", "r²SCAN single point, 5 runs (40 atoms, spin-polarised, light settings): from 2.6 min (64 k-points) to 11 min (81 k-points) on 16 vCPUs, summing to 30 min.", "r²SCAN single point (40 atoms, 81 k-points, spin-polarised, light settings): 17 min on 32 vCPUs (Intel Xeon).", "r²SCAN single point with band energies (20 atoms, 900 k-points, bands at 124 k-points, spin-polarised): 1.7 min on 16 vCPUs (Intel Xeon).", "r²SCAN single point with density of states (20 atoms, 98 k-points, 784-point k-mesh for the density of states, spin-polarised): 71 s on 16 vCPUs (Intel Xeon).", "r²SCAN+SOC single point with density of states (20 atoms, 98 k-points, 784-point k-mesh for the density of states): 83 s on 16 vCPUs (AMD EPYC).", "Together these used 21 vCPU-hours."]}}